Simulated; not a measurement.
{"formula": "La3AlGe2", "space_group": "Pnma", "property": "altermagnetism and spin splitting", "method": {"name": "r²SCAN", "program": "The DFT code and BoltzTraP2 26.3.1", "known_error": "Its classing of a given order agreed with a second analysis for all 137 antiferromagnets in our tests, and r²SCAN overstated the largest splitting by 40% in the one metal that we set against photoemission (Yang et al., arXiv:2405.12575)."}, "notes": ["In the calculated order, spins are parallel out to 4.33 Å, and opposed in all of the La1–La2 pairs at 4.36 Å and in none at 6.07 Å. An element's sites are numbered as they come in the structure. The real crystal's pattern can be another.", "The remaining notes are on the crystal's structure and ground state.", "r²SCAN can give a metal moments that are too large, or that the real one lacks, and can choose the wrong order."], "caution": "The crystal's structure or ground state is in some doubt; see the notes after the results.", "values": {"is_altermagnet": true, "largest_spin_moment_within_a_sphere_μB": 0.18, "wave_type": "d", "mean_splitting_in_the_top_1_eV_of_filled_states_eV": 0.016, "mean_splitting_in_the_bottom_1_eV_of_empty_states_eV": 0.023, "largest_splitting_in_those_filled_states_eV": 0.138, "largest_spin_polarisation_of_a_current_percent": 19, "is_clearly_below_other_sorts_of_order": false, "best_other_order_less_best_altermagnet_meV_per_magnetic_atom": 1.4}, "structure": {"cell": {"a": 12.362, "b": 4.33, "c": 12.416}, "sites": [["La", "4c", 0.0629, 0.25, 0.1149], ["La", "4c", 0.191, 0.25, 0.7966], ["La", "4c", 0.3809, 0.25, 0.0616], ["Al", "4c", 0.1379, 0.25, 0.3648], ["Ge", "4c", 0.304, 0.25, 0.4878], ["Ge", "4c", 0.4641, 0.25, 0.8165]], "relaxed_in": "r²SCAN", "starting_structure": "a calculated one from the Alexandria database"}, "ground_state": {"method": "r²SCAN", "program": "dft", "energy_above_hull_meV_per_atom": 67, "magnetic_order": "antiferromagnetic", "kind_of_order_is_decided_in_this_method": false}, "notes_on_the_results": {"notes": ["It is an altermagnet, of d-wave type. No translation or inversion takes one spin's atoms to the other's, but a twofold screw rotation does. So the two spins' bands are split, with a sign that changes across two surfaces through Γ. Of the orders that were searched, the best that isn't an altermagnet lies within 4 meV per magnetic atom of it, which is too close to rank. That compares the best order of each sort on the structure and k-points of the search's rougher runs, and so leaves out what each gains by relaxing. An order that alternates from cell to cell is no altermagnet. For each of the 7 distinct ways to double the cell, the one that is most like this order was also run, with no atom moved from this order's own relaxed structure. The lowest of those, which alternates across the (001) planes, lies within 4 meV per magnetic atom of it, which is too close to rank. The energy that is given for the best other order counts the lowest of the doubled cells too.", "The splittings leave out spin–orbit coupling, and are between each band and the same band of the other spin at its k-point. A mean splitting is over a mesh of 251 k-points that is skewed to keep off the planes where symmetry allows no splitting. The largest splitting found in the top 1 eV of the filled states is 0.14 eV, between −0.36 and −0.22 eV from the Fermi level, at a point near k = (0.2, 0.15, 0.22). Bands are paired in order of energy, which understates a splitting where they cross. By BoltzTraP2, at 300 K and with one relaxation time for both spins, a current is polarised by up to 19%, one way roughly along [1 0 1] and the other way roughly along [1 0 −1]. Here k is in the reciprocal axes of the conventional cell.", "The remaining notes are on the crystal's structure and ground state.", "The magnetic order is undecided, since the lowest states are too close to rank with confidence."]}, "run_times": {"this_property": ["r²SCAN single point with band energies (24 atoms, 144 k-points, bands at 125 k-points, spin-polarised): 4.6 min on 16 vCPUs (Intel Xeon).", "BoltzTraP2, band interpolation and Boltzmann transport for one spin (24 atoms, 12 bands, 100 irreducible k-points): 2 s on 16 vCPUs (AMD EPYC).", "r²SCAN single point, 12 runs (spin-polarised): from 2.6 min (24 atoms, 96 k-points) to 11 min (48 atoms, 48 k-points) on 16 vCPUs (Intel Xeon), summing to 54 min.", "Together these used 16 vCPU-hours."]}}